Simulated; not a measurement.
{"formula": "Pt3IrO8", "space_group": "P6_3mc", "property": "magnetic ordering temperature, exchange couplings and magnons", "method": {"name": "r²SCAN fit to collinear orders' energies, with a classical Monte Carlo", "program": "The DFT code and UppASD 6.0.2", "known_error": "On insulators in our tests, it came within a quarter of the measured ordering temperature for 8 of 17, and was mostly too high."}, "notes": ["The couplings are from the energies of collinear orders, with the relaxed crystal held. 11 runs were made, in cells of up to 48 atoms. The k-meshes have 45 to 100 points.", "The magnons are from linear spin-wave theory without anisotropy.", "The Curie–Weiss temperature is much rougher than an ordering temperature, and can have the wrong sign where couplings compete.", "A coupling's neighbours are the number of such pairs that an atom of its first site has, on average.", "With the same couplings, quantum spins S would have mean-field and Curie–Weiss temperatures (S + 1)/S times as large as these classical ones.", "The values leave out spin–orbit coupling.", "The remaining notes are on the crystal's structure and ground state.", "The ground state's two gaps alone don't show whether spin–orbit coupling has inverted the bands.", "With spin–orbit coupling a gap in r²SCAN is usually too narrow, unless the bands are inverted, so it needn't be nearer the real one than the gap without.", "The magnetic orders were compared without spin–orbit coupling, which is strong on Ir, and can change which is lowest.", "r²SCAN can choose the wrong magnetic order, or give one to a crystal that really has none."], "caution": "Some of these results are doubtful; see the notes after them.", "values": {"neel_temperature_K": 53, "mean_field_temperature_K": 68, "curie_weiss_temperature_K": -25, "model_keeps_the_order": true, "magnon_bandwidth_meV": 41, "fastest_magnon_speed_km_per_s": 16, "mean_spins_with_what_they_induce_μB": {"Ir": 1.0}, "chief_couplings": [{"pair": "Ir–Ir", "distance_Å": 5.67, "neighbours": 6, "spins": "opposed", "J_meV": -2.02}, {"pair": "Ir–Ir", "distance_Å": 6.11, "neighbours": 6, "spins": "parallel", "J_meV": 0.92}]}, "structure": {"cell": {"a": 6.108, "c": 8.89}, "sites": [["Pt", "6c", 0.1674, 0.8326, 0], ["Ir", "2b", "1/3", "2/3", 0.2846], ["O", "2a", 0, 0, 0.1088], ["O", "2b", "1/3", "2/3", 0.8908], ["O", "6c", 0.163, 0.837, 0.3846], ["O", "6c", 0.477, 0.523, 0.1317]], "relaxed_in": "r²SCAN", "starting_structure": "a calculated one from the Alexandria database"}, "ground_state": {"method": "r²SCAN", "program": "dft", "energy_above_hull_meV_per_atom": 120, "magnetic_order": "antiferromagnetic"}, "notes_on_the_results": {"notes": ["They are fitted to E = −Σ J e·e over pairs of unit vectors, so a positive J favours parallel spins. There are 4 couplings, out to 8.9 Å, which take in those of longer bonds. Of the couplings, 2 are too small to tell from none, and taken as none. The fit misses the energies by 0.24 meV per spin, where those energies span 12 meV per spin. So large a misfit could hide weak couplings that matter, so the results are rough.", "All of one atom's couplings add up to: Ir +17.6 meV. In such a sum each counts as positive where it favours this order. In the model, parallel spins lie 12 meV per spin above this order, with the structure held.", "In the model this order is stable against every small turn, so no spiral, canting or other order lies lower.", "The remaining notes are on the crystal's structure and ground state.", "Without a U, the gap in r²SCAN of a compound with moments on an open d shell can be several times too narrow."]}, "run_times": {"this_property": ["r²SCAN single point, 10 runs (spin-polarised): from 15 s (24 atoms, 100 k-points) to 60 s (48 atoms, 54 k-points) on 16 vCPUs (AMD EPYC), summing to 6.4 min.", "r²SCAN single point (24 atoms, 100 k-points, spin-polarised): 31 s on 4 vCPUs (AMD EPYC).", "UppASD, classical Heisenberg Monte Carlo temperature scan with the model's ground state and spin waves (2 spins and 12 couplings per cell, supercells of some thousands of spins): 25 s on 16 vCPUs (AMD EPYC).", "Together these used 1.8 vCPU-hours."]}}